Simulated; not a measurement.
{"formula": "MgZrMn4", "space_group": "F-43m", "property": "magnetic ordering temperature, exchange couplings and magnons", "method": {"name": "r²SCAN linear response, with a classical Monte Carlo", "program": "The DFT code and UppASD 6.0.2"}, "notes": ["The spins are turned slightly, with all the electrons free to relax, and the energy is mapped on E = −Σ J e·e over pairs of unit vectors, so a positive J favours parallel spins.", "The model leaves out anisotropy, which can hold a collinear order against a small gain.", "The Curie–Weiss temperature is much rougher than an ordering temperature, and can have the wrong sign where couplings compete.", "A coupling's neighbours are the number of such pairs that an atom of its first site has, on average.", "The remaining notes are on the crystal's structure and ground state.", "r²SCAN can give a metal moments that are too large, or that the real one lacks, and can choose the wrong order.", "r²SCAN's large moments on Mn made several metals' volumes over 5% too large in our tests."], "caution": "Some of these results are doubtful; see the notes after them.", "structure": {"cell": {"a": 7.346}, "sites": [["Mg", "4a", 0, 0, 0], ["Zr", "4c", 0.25, 0.25, 0.25], ["Mn", "16e", 0.6248, 0.6248, 0.6248]], "relaxed_in": "r²SCAN", "starting_structure": "a calculated one from the Alexandria database"}, "values": {"neel_temperature_K": null, "mean_field_temperature_K": null, "curie_weiss_temperature_K": -947, "model_keeps_the_order": false, "magnon_bandwidth_meV": null, "mean_spins_with_what_they_induce_μB": {"Mn": 2.98}, "chief_couplings": [{"pair": "Mn–Mn", "distance_Å": 2.6, "neighbours": 4, "spins": "half opposed", "J_meV": -91.1}, {"pair": "Mn–Mn", "distance_Å": 2.6, "neighbours": 2, "spins": "parallel", "J_meV": 24.4}, {"pair": "Mn–Mn", "distance_Å": 4.5, "neighbours": 4, "spins": "opposed", "J_meV": 3.3}, {"pair": "Mn–Mn", "distance_Å": 4.5, "neighbours": 4, "spins": "parallel", "J_meV": 1.0}, {"pair": "Mn–Mn", "distance_Å": 4.5, "neighbours": 4, "spins": "opposed", "J_meV": -0.5}, {"pair": "Mn–Mn", "distance_Å": 5.19, "neighbours": 2, "spins": "parallel", "J_meV": 9.4}, {"pair": "Mn–Mn", "distance_Å": 5.19, "neighbours": 2, "spins": "parallel", "J_meV": -8.8}, {"pair": "Mn–Mn", "distance_Å": 5.19, "neighbours": 8, "spins": "opposed", "J_meV": -4.0}, {"pair": "Mn–Mn", "distance_Å": 5.81, "neighbours": 12, "spins": "33% opposed", "J_meV": {"from": 1.9, "to": 8.4}}, {"pair": "Mn–Mn", "distance_Å": 6.87, "neighbours": 24, "spins": "67% opposed", "J_meV": {"from": -1.7, "to": 3.1}}, {"pair": "Mn–Mn", "distance_Å": 7.79, "neighbours": 18, "spins": "33% opposed", "J_meV": {"from": -4.1, "to": 2.1}}, {"pair": "Mn–Mn", "distance_Å": 12.99, "neighbours": 1, "spins": "parallel", "J_meV": -6.1}, {"pair": "Mn–Mn", "distance_Å": 12.99, "neighbours": 1, "spins": "parallel", "J_meV": -2.6}, {"pair": "Mn–Mn", "distance_Å": 12.99, "neighbours": 40, "spins": "35% opposed", "J_meV": 0.0}]}, "ground_state": {"method": "r²SCAN", "program": "dft", "energy_above_hull_meV_per_atom": 71, "magnetic_order": "antiferromagnetic"}, "notes_on_the_results": {"notes": ["In this calculation it is a metal.", "All of one atom's couplings add up to: Mn +117 meV. In such a sum each counts as positive where it favours this order. The model fades them out between 12 and 24 Å, and each sum is of the faded ones, though the chief couplings are given whole. Pairs that the crystal's symmetry relates have different couplings in this order, which no Heisenberg model on a rigid lattice would give. One cause may be that the order strains the cell, so that the pairs' lengths differ from those listed by up to 0.08 Å. The couplings are therefore averaged, and then add up to: Mn +80.1 meV. In the model, parallel spins lie 162 meV per spin above this order, with the structure held.", "Cooled in UppASD, the model ends in another collinear order, 36 meV per spin below this order. That gain is 47.2% of the cooled state's energy. In that state the Mn–Mn pairs at 2.60 Å that are parallel in this order have a mean cosine of −0.25, and the Mn–Mn pairs at 2.60 Å that are opposed in this order have a mean cosine of −0.50. That is for the averaged couplings. With those that were calculated, a small turn lowers this order's energy markedly, so a canted state or another order may lie lower.", "In a classical Monte Carlo (UppASD) the cooled state orders at 189 K, against 586 K in mean field. Since that state isn't the collinear order that was calculated, neither of its temperatures is given as a value. Couplings from small turns may not hold so far from the calculated order, so they suggest only that turning some spins would lower it.", "The response is on a k-mesh of 500 points, with a smearing of 0.1 eV.", "A metal's distant couplings converge slowly. In our test on 142 metals of up to 16 atoms, by the force theorem, a k-mesh 1.5 times as fine, with the couplings faded out by 36 Å, changed the mean-field temperature by a median 1%. It changed those stiffnesses and magnon speeds that we would give as values by a median 3%, and one in ten by over 14%, and it reversed the order's stability against small turns in 9 of the metals.", "The remaining notes are on the crystal's structure and ground state.", "In its magnetic order, a distortion strains the crystal by up to 0.5% and shifts atoms by up to 0.03 Å, which is averaged out in the structure that is given."]}, "run_times": {"this_property": ["r²SCAN single point (12 atoms, 72 k-points, spin-polarised, light settings): 20 s on 4 vCPUs (Intel Xeon).", "r²SCAN single point with exchange couplings (12 atoms, 500 k-points, spin-polarised): 19 min on 16 vCPUs (Intel Xeon).", "UppASD, classical Heisenberg Monte Carlo temperature scan with the model's ground state (8 spins and 9,448 couplings per cell, supercells of some thousands of spins): 13 min on 4 vCPUs (AMD EPYC).", "Together these used 6.0 vCPU-hours."]}}